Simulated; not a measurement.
{"formula": "Sr2Ti2O5", "space_group": "Imma", "property": "relaxed structure and formation energy", "method": {"name": "r²SCAN", "program": "dft", "known_error": "On oxides and halides in our tests, it missed measured formation enthalpies by 0.07 eV per atom and volumes by 1% on average. Its competing phases and elements may have used any of our builds. Put on one zero, their energies agreed within 0.13 meV per atom in nine of ten, but about one magnetic run in fifty ended in another state."}, "notes": ["A learned potential took the relaxation's first steps, and DFT finished it. No distortion of lower symmetry was looked for, except any that an order of spins or orbitals brings, so the crystal may be unstable against one.", "The hull is built from a list of measured and predicted phases of these elements, in the same method. Most of those were relaxed by a learned potential and then loosely by DFT, which in a few left the potential's cell as it was.", "In our tests the cohesive energies of 22 transition metals missed by 0.4 eV per atom on average, and a compound carries its elements' errors in proportion.", "The states at the Fermi level are averaged over about 0.1 eV.", "A label such as Ti1 counts that element's sites, in the structure's order.", "The formation energy is relative to fcc Sr (ferromagnetic in r²SCAN, unlike the real metal; the moments lower that metal by about 8 meV per Sr atom), ω-Ti (lower in r²SCAN than its usual form) and O₂ molecules.", "The relaxed crystal is itself among the listed phases, one from the Materials Project.", "Without a U, r²SCAN can turn an insulating oxide or halide with moments into a metal.", "r²SCAN can give a metal moments that are too large, or that the real one lacks, and can choose the wrong order."], "caution": "Some of these results are doubtful; see the notes after them.", "structure": {"cell": {"a": 5.584, "b": 15.636, "c": 5.561}, "sites": [["Sr", "8h", 0, 0.1174, 0.4999], ["Ti", "4a", 0, 0, 0], ["Ti", "4e", 0, 0.25, 0.0188], ["O", "4c", 0.25, 0.25, 0.25], ["O", "8g", 0.25, 0.007, 0.25], ["O", "8h", 0, 0.1286, 0.9667]], "relaxed_in": "r²SCAN", "before_relaxation": {"source": "a calculated one from the Open Quantum Materials Database", "space_group": "Imma", "cell": {"a": 5.559, "b": 15.622, "c": 5.578}, "sites": [["Sr", "8h", 0, 0.1184, 0.4979], ["Ti", "4a", 0, 0, 0], ["Ti", "4e", 0, 0.25, 0.0115], ["O", "4c", 0.25, 0.25, 0.25], ["O", "8g", 0.25, 0.0095, 0.25], ["O", "8h", 0, 0.1287, 0.9552]]}}, "values": {"formation_energy_eV_per_atom": -3.168, "energy_above_hull_meV_per_atom": 70, "cohesive_energy_eV_per_atom": 6.19, "band_gap_eV": 0.0, "states_at_fermi_level_per_eV_per_atom": 0.24, "unenhanced_sommerfeld_coefficient_mJ_per_K2_per_mol_of_atoms": 0.57, "density_g_per_cm3": 4.8, "volume_Å3_per_atom": 13.49, "magnetic_order": "ferromagnetic", "kind_of_order_is_decided_in_this_method": false, "net_moment_μB_per_formula_unit": 0.99, "dimensions_of_bonding": 3, "is_polar": false, "nearest_neighbours_Å": {"Ti–O": 1.9, "Sr–O": 2.6}, "neighbours": {"Sr": "10 O at 2.60 to 2.97 Å", "Ti1": "6 O (4 at 1.97 and 2 at 2.02 Å) [TiO₆ octahedron]", "Ti2": "4 O (2 at 1.90 and 2 at 1.92 Å) [TiO₄, with angles of 95, 96 and 163°]", "O1": "2 Ti at 1.90 Å (180° apart) and 4 Sr at 2.86 Å", "O2": "2 Ti at 1.97 Å (174° apart) and 4 Sr (2 at 2.62 and 2 at 2.77 Å)", "O3": "2 Ti at 1.92 and 2.02 Å (166° apart) and 4 Sr (1 at 2.60, 2 at 2.80 and 1 at 2.97 Å)"}, "shortest_distances_of_other_pairs_Å": {"Sr–Ti": 3.33, "Sr–Sr": 3.67, "Ti–Ti": 3.8}, "lowest_mixture_of_other_formulas": [{"formula": "Sr3Ti2O7", "space_group": "I4/mmm", "share_of_atoms": 0.889, "formation_energy_eV_per_atom": -3.395, "structure_is_from": "the Materials Project"}, {"formula": "Ti2O", "space_group": "Pnnm", "share_of_atoms": 0.111, "formation_energy_eV_per_atom": -1.986, "structure_is_by_analogy": true}], "energy_above_that_mixture_meV_per_atom": 70}, "notes_on_the_results": {"notes": ["In r²SCAN+U the crystal comes out antiferromagnetic instead.", "Through its 10 O, Sr shares faces with 5 Sr and 5 Ti, edges with 1 Sr and 2 Ti, and corners with 10 Sr and 1 Ti. Through its 6 O, Ti1 shares faces with 8 Sr, and corners with 6 Ti (Ti–O–Ti 166 to 174°). Through its 4 O, Ti2 shares faces with 2 Sr, edges with 4 Sr, and corners with 2 Sr and 4 Ti (Ti–O–Ti 166 to 180°).", "Another structure of this formula, one from OQMD in space group P4/mmm, lies 7 meV per atom below the crystal. That structure has a formation energy of −3.175 eV per atom and 13.0 Å³ per atom, and is listed with 9 atoms in its primitive cell. On its own mesh of k-points, that structure's gap is zero in r²SCAN (a full calculation may find another magnetic order, and a gap that differs by about 1 eV).", "The magnetic order is undecided, since no other order was obtained on this structure.", "A distortion to a lower symmetry shifts atoms by up to 0.08 Å, which is averaged out in the structure that is given. Before that averaging, half of Ti2 has 4 O (2 at 1.92 and 2 at 1.93 Å) and half has 4 O (2 at 1.87 and 2 at 1.92 Å).", "Its electrons could fill whole bands, but these overlap the next by at least 0.72 eV."]}, "run_times": {"relaxation_and_ground_state": ["The learned potential PET-MAD, first guess at the structure, which DFT may not use (18 atoms): 11 s on 4 vCPUs (Intel Xeon).", "r²SCAN single point, 2 runs (18 atoms): 12 s (120 k-points, light settings) and 29 s (32 k-points, spin-polarised) on 4 vCPUs (Intel Xeon).", "r²SCAN single point, 14 runs (spin-polarised): from 10 s (18 atoms, 120 k-points, light settings) to 82 s (36 atoms, 200 k-points) on 16 vCPUs (Intel Xeon), summing to 8.8 min.", "r²SCAN relaxation, 3 runs (spin-polarised): from 26 s (18 atoms, 147 k-points, 5 steps) to 79 s (36 atoms, 90 k-points, 5 steps) on 16 vCPUs (Intel Xeon), summing to 3.0 min.", "r²SCAN single point, 2 runs (36 atoms, 60 k-points, spin-polarised, light settings): 56 s to 1.7 min each on 16 vCPUs (Intel Xeon).", "r²SCAN single point with band energies (18 atoms, 400 k-points, bands at 169 k-points, spin-polarised): 2.0 min on 16 vCPUs (Intel Xeon).", "Together these used 4.5 vCPU-hours."]}}